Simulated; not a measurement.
{"formula": "VBO3", "space_group": "R-3c", "property": "phonon spectrum", "method": {"name": "harmonic phonons by finite displacements in r²SCAN+U", "program": "The DFT code for the forces and phonopy 4.13 for the interpolation, with our own scripts for the force constants and sums", "known_error": "In our tests of r²SCAN on magnetic insulators, mostly with a U, the highest optical frequency at Γ, without any longitudinal shift, was typically 1% from the measured one and at worst 35% (17 crystals), and the entropy, which lacks the spins' part, up to 22% too low (4)."}, "notes": ["The force constants are from frozen waves at 8 distinct wavevectors, on a superlattice that is at least 14 Å across.", "The LO–TO splitting is from Born charges and ε∞ found by perturbation theory with PBEsol+U, on the crystal as relaxed in PBEsol+U, with a U of 2.4 eV on V, so the longitudinal modes and the highest frequency are less sure than the rest.", "The optical frequencies at Γ are without the shift of the longitudinal modes.", "The sums over the modes are given whether or not the crystal survives to each temperature, and leave out anharmonicity, thermal expansion and the spins' part.", "An instability between the calculated wavevectors could be missed, as could a weak one to a uniform strain.", "The Debye temperature is that of a Debye spectrum with the same mean frequency, and can lie far from the usual one, which rests on the sound waves.", "The dispersion's lines are in the reciprocal axes of the conventional cell, and run from Γ up to the wave that doubles the primitive cell. A point with * is interpolated, which is least sure for the lowest branches, and can make a real mode imaginary. At ζ = 0 the longitudinal modes have their shift for that direction.", "Wavevectors q are in the reciprocal axes of the conventional cell.", "The remaining notes are on the crystal's structure and ground state.", "The measured crystal that matches it was made under high pressure, and may be only metastable at normal pressure.", "In our tests on oxides, the gap in r²SCAN with a U missed measured ones by 0.5 eV on average, and was about as often too wide as too narrow.", "r²SCAN+U can choose the wrong magnetic order, or give one to a crystal that really has none."], "values": {"has_imaginary_modes": false, "highest_frequency_cm-1": 1346, "optical_frequencies_at_gamma_cm-1": [249, 249, 270, 270, 291, 320, 320, 360, 367, 392, 392, 435, 435, 440, 505, 640, 640, 664, 664, 704, 742, 930, 946, 1209, 1209, 1214, 1214], "highest_longitudinal_frequency_at_gamma_cm-1": 1346, "frequencies_at_zone_boundary_cm-1": {"q = (0, 0, 3/2)": [157, 157, 157, 157, 248, 248, 308, 308, 308, 308, 358, 358, 417, 417, 417, 417, 497, 497, 654, 654, 654, 654, 776, 776, 938, 938, 1211, 1211, 1211, 1211], "q = (0, 1/2, 1)": [177, 180, 218, 223, 243, 271, 281, 300, 306, 330, 352, 368, 389, 416, 419, 427, 443, 445, 615, 648, 681, 683, 713, 728, 936, 947, 1214, 1243, 1252, 1299], "q = (1/2, 0, 1/2)": [192, 192, 215, 215, 269, 269, 291, 291, 322, 322, 334, 334, 400, 400, 419, 419, 444, 444, 638, 638, 687, 687, 716, 716, 940, 940, 1220, 1220, 1295, 1295]}, "dispersion_cm-1": {"(ζ, 0, 0)": {"ζ = 0": [0, 0, 0, 249, 252, 270, 270, 291, 320, 321, 360, 367, 392, 392, 435, 440, 505, 518, 640, 640, 664, 683, 704, 742, 930, 946, 1209, 1209, 1214, 1346], "ζ = 3/4": [135, 136, 203, 244, 250, 257, 289, 295, 321, 323, 333, 368, 391, 410, 434, 435, 453, 470, 637, 650, 666, 670, 741, 743, 937, 942, 1209, 1226, 1251, 1268], "ζ = 3/2": [177, 180, 218, 223, 243, 271, 281, 300, 306, 330, 352, 368, 389, 416, 419, 427, 443, 445, 615, 648, 681, 683, 713, 728, 936, 947, 1214, 1243, 1252, 1299]}, "(ζ, ζ, 0)": {"ζ = 0": [0, 0, 0, 249, 252, 270, 270, 291, 320, 321, 360, 367, 392, 392, 435, 440, 505, 518, 640, 640, 664, 683, 704, 742, 930, 946, 1209, 1209, 1214, 1346], "ζ = 1/3*": [189, 206, 209, 209, 253, 265, 291, 304, 327, 334, 343, 350, 383, 402, 406, 422, 439, 439, 645, 651, 668, 677, 716, 718, 940, 942, 1228, 1235, 1278, 1289], "ζ = 1/2": [177, 180, 218, 223, 243, 271, 281, 300, 306, 330, 352, 368, 389, 416, 419, 427, 443, 445, 615, 648, 681, 683, 713, 728, 936, 947, 1214, 1243, 1252, 1299]}, "(0, 0, ζ)": {"ζ = 0": [0, 0, 0, 249, 249, 270, 270, 320, 320, 339, 360, 367, 392, 392, 435, 435, 493, 505, 640, 640, 664, 664, 742, 790, 930, 946, 1209, 1209, 1214, 1214], "ζ = 3/4*": [80, 80, 135, 221, 221, 278, 278, 328, 328, 328, 346, 367, 396, 396, 432, 432, 493, 503, 645, 645, 661, 661, 753, 789, 931, 943, 1209, 1209, 1214, 1214], "ζ = 3/2": [157, 157, 157, 157, 248, 248, 308, 308, 308, 308, 358, 358, 417, 417, 417, 417, 497, 497, 654, 654, 654, 654, 776, 776, 938, 938, 1211, 1211, 1211, 1211]}}, "density_of_states": {"bin_width_cm-1": 100, "percent_of_modes": [1, 7, 17, 18, 16, 0, 13, 7, 0, 7, 0, 0, 12, 1]}, "mean_frequency_cm-1": 557, "mean_frequency_by_element_cm-1": {"V": 299, "B": 886, "O": 533}, "debye_temperature_of_the_mean_frequency_K": 1068, "widest_gap_cm-1": 260, "branch_groups": [{"branches": 18, "range_cm-1": [0, 518], "kinetic_energy_percent": {"O": 59, "V": 32}}, {"branches": 4, "range_cm-1": [615, 687], "kinetic_energy_percent": {"O": 89}}, {"branches": 2, "range_cm-1": [704, 790], "kinetic_energy_percent": {"B": 62, "O": 37}}, {"branches": 2, "range_cm-1": [930, 947], "kinetic_energy_percent": {"O": 99}}, {"branches": 4, "range_cm-1": [1207, 1346], "kinetic_energy_percent": {"B": 74, "O": 25}}], "zero_point_energy_meV_per_atom": 103.6, "vibrational_free_energy_meV_per_atom": {"50 K": 104, "100 K": 103, "200 K": 99, "298 K": 90, "600 K": 31, "1000 K": -96}, "vibrational_entropy_J_per_K_mol_atoms": {"50 K": 0.2, "100 K": 1.6, "200 K": 6.6, "298 K": 11.8, "600 K": 24.6, "1000 K": 35.9}, "isochoric_heat_capacity_J_per_K_mol_atoms": {"50 K": 0.7, "100 K": 4.0, "200 K": 10.8, "298 K": 15.1, "600 K": 21.0, "1000 K": 23.3}, "isochoric_specific_heat_at_298_K_J_per_g_K": 0.686, "mean_on_site_force_constant_N_per_m": {"V": 315, "B": 595, "O": 343}, "rms_displacement_along_one_axis_at_298_K_Å": {"V": 0.055, "B": 0.064, "O": 0.068}, "rms_displacement_along_one_axis_at_0_K_Å": {"V": 0.036, "B": 0.05, "O": 0.051}, "rms_displacement_by_axis_at_298_K_Å": {"V": {"c": 0.058, "perpendicular to c": 0.054}, "B": {"c": 0.071, "perpendicular to c": 0.06}, "O": {"c": 0.077, "perpendicular to c": 0.063}}}, "structure": {"cell": {"a": 4.628, "c": 14.55}, "sites": [["V", "6b", 0, 0, 0], ["B", "6a", 0, 0, 0.25], ["O", "18e", 0.2976, 0, 0.25]], "relaxed_in": "r²SCAN+U (U = 1 eV on V)", "starting_structure": "a measured one from the Crystallography Open Database"}, "ground_state": {"method": "r²SCAN+U", "program": "dft", "energy_above_hull_meV_per_atom": 0, "magnetic_order": "ferromagnetic"}, "notes_on_the_results": {"notes": ["The zone's boundary is listed only where a wave doubles the cell. The softest mode there has 47% of its kinetic energy on O, 43% on V and 10% on B, and moves the atoms mostly perpendicular to c.", "The forces are those of its calculated ferromagnetic order at 0 K."]}, "run_times": {"this_property": ["r²SCAN+U single point (10 atoms, 8×8×8 k-mesh, spin-polarised): 16 s on 4 vCPUs (AMD EPYC).", "r²SCAN+U single point, 62 runs (spin-polarised): from 20 s (10 atoms, 8×8×8 k-mesh) to 2.5 min (40 atoms, 128 k-points) on 16 vCPUs, summing to 84 min.", "PBEsol+U single point, 5 runs (10 atoms, spin-polarised): from 3 s (100 k-points) to 9 s (448 k-points) on 4 vCPUs, summing to 24 s.", "PBEsol+U search for the lowest filling of the orbitals, 2 runs (10 atoms, 25 k-points, spin-polarised, light settings): 2 to 5 s each on 4 vCPUs.", "PBEsol+U relaxation (10 atoms, 100 k-points, spin-polarised, 5 steps): 7 s on 4 vCPUs (Intel Xeon 6975P-C).", "PBEsol+U single point with band energies, 3 runs (10 atoms, 448 k-points, spin-polarised): from 7 s (bands at 22 k-points) to 17 s (bands at 19 k-points) on 4 vCPUs, summing to 40 s.", "PBEsol+U DFPT permittivity and Born charges with their ground state (10 atoms, 245 k-points, 384-point k-mesh for the field's response in a reduced basis, 1,344-point k-mesh for the sum of the electric susceptibility, spin-polarised): 1.8 min on one H100 GPU.", "phonopy, phonon spectrum and thermal properties from given force constants (10 atoms): 4 s on 4 vCPUs (AMD EPYC).", "phonopy, phonon density of states from given force constants (10 atoms): 3 s on 4 vCPUs (AMD EPYC).", "phonopy, phonon dispersion from given force constants (10 atoms): 2 s on 4 vCPUs (AMD EPYC).", "Together these used 22 vCPU-hours and 1.8 min of an H100."]}}